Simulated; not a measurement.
{"property": "how strain changes a hop's barrier", "host": "zinc-blende ZnSe", "formula": "ZnSe", "defect": "an interstitial Sb", "symbol": "Sb_i", "method": "Plane-wave PAW DFT, in a supercell of 256 sites with one k-point away from Γ, Gaussian smearing of 0.01 eV and no symmetry, at 0 K and without vibrations, dispersion or spin–orbit coupling. The starts are the lowest form and the highest saddle of the lowest path for long-range travel that a search with elastic bands had found in r²SCAN, without strain and with an older build. r²SCAN relaxed the atoms to 0.005 eV/Å without strain, and to 0.01 at each strain of the series. The saddle, to twice those forces, came from a minimum-mode search that tested its curvature and order once but not its ends, and was mostly followed by relaxations across that mode and our own Newton steps along it. HSE06, PBEsol and DD-r²SCAN each moved the atoms again, without strain. Each method has its own lattice and elastic constants, and its cutoff's middle is 450 eV in r²SCAN, 390 eV in HSE06, 390 eV in PBEsol and 450 eV in DD-r²SCAN. DD-r²SCAN is a dielectric-dependent global hybrid on r²SCAN, whose 15.6% of exact exchange is the inverse of r²SCAN's optical permittivity. Each relaxed cell was searched for lower electronic states. A strained one starts from the unstrained structure and magnetic order, so another form may come lower under strain. Dipoles come from the stress less the perfect supercell's, averaged over the defect's own symmetry. Charged formation energies have Kumagai and Oba's correction, with r²SCAN's static permittivity and its slope in the strain. Their dipoles take the band edge's own slope, in place of the program's estimated offset. A barrier is a plain difference of energies.", "known_error": "This kind missed its check against measurements. The main methods missed five measured migration volumes, all small, by 93% of their mean size on average. Only one was in a host with a gap, germanium, where r²SCAN has the right sign but over twice the size. No saddle's anisotropy was checked. A migration volume can depend on the supercell's size, mostly in oxides and Ge. In r²SCAN a larger supercell changed 13 of 77 migration volumes by over 10% and 0.5 Å³, with a median of 19% among those. Ten of them were among the 32 in oxides, and two among the five in Ge.", "definitions": "Strain and stress are positive in tension. The conventional cell's a lies along x and its b in the plane of x and y, and tensors are listed as xx, yy, zz, yz, xz and xy. The elastic dipole is minus the formation energy's slope in the strain, with the atoms' chemical potentials fixed. The relaxation volume is that energy's slope in the pressure, where 1 Å³ is 6.24 meV/GPa. It's the crystal's change of volume at a fixed number of sites. An atom's listed neighbours are only its nearest, and may leave out bonds that are over about a tenth longer. A charged defect's values depend on where its electrons go, and have the Fermi level tied to the valence band's top unless they name the conduction band. Where a strain splits either edge, dipoles and slopes take its mean. The barrier is the saddle's energy over the lowest form's, which needn't lie beside it, and leaves out the defect's formation. The migration dipole is the saddle's less the mean over the lowest form's orientations, and a positive migration volume means that pressure raises the barrier. Under biaxial strain the crystal is a film on the named plane with a free face, and under uniaxial stress a bar along the named direction with free sides, both by linear elasticity. Planes or directions that are alike in r²SCAN are listed apart where another method tells them apart. They may be alike only by chance. Otherwise that method's state has less symmetry, or a slight distortion was averaged away in r²SCAN, and then which of them is singled out is arbitrary. Slopes are for the printed orientation under each equivalent plane or direction. The series takes at each sign the one that lowers the energy most, as if the defect could turn, and does so for the form and the saddle separately, so it gives the easiest copy of this hop, which needn't be enough for long-range travel. The barrier's slopes hold only while a strain splits the lowest form's orientations by less than kT.", "notes": ["Another saddle on the path lay within 0.15 eV of this one, and could become the highest under strain.", "This charge needn't be the stable one at a given Fermi level.", "PBEsol has no value for the saddle, since an atom moved 0.36 Å from r²SCAN's structure.", "The test that the saddle is of first order didn't settle.", "At a volume change of -1.5% in r²SCAN, the saddle may have changed its form, as an atom moved 0.34 Å.", "At a biaxial strain of -2% in r²SCAN, the saddle may have changed its form, as an atom moved 0.46 Å.", "At a biaxial strain of -1% in r²SCAN, the saddle may have changed its form, as an atom moved 0.35 Å."], "host_crystal": {"space_group": "F-43m", "a_b_c_Å": {"r²SCAN": [5.667, 5.667, 5.667], "HSE06": [5.701, 5.701, 5.701], "PBEsol": [5.634, 5.634, 5.634], "DD-r²SCAN": [5.664, 5.664, 5.664]}, "volume_per_atom_Å3": {"r²SCAN": 22.74, "HSE06": 23.16, "PBEsol": 22.35, "DD-r²SCAN": 22.71}, "bulk_modulus_GPa": {"r²SCAN": 65, "HSE06": 62, "PBEsol": 65, "DD-r²SCAN": 67}, "elastic_constants_in_r²SCAN_GPa": {"C11": 90, "C12": 53, "C44": 41}, "band_gap_eV": {"r²SCAN": 1.88, "HSE06": 2.34, "PBEsol": 1.24, "DD-r²SCAN": 2.82}, "gap_under_pressure_meV_per_GPa": {"r²SCAN": 65.6, "HSE06": 72.1, "PBEsol": 60.9, "DD-r²SCAN": 69.9}}, "lowest_form": {"charge": 3, "net_spin_μB": 0, "structure_in_r²SCAN": {"point_group_within_0.04_Å": "m", "in_words": "One Sb lies between the sites, with 3 Se at 2.62 to 2.69 Å and 2 Zn at 3.08 Å. One Zn lies between the sites, with 4 Se at 2.38 to 2.53 Å. A site of Zn, which in the perfect crystal has 4 neighbours at a mean 2.45 Å, is empty, with 1 Se at 2.47 Å and 3 Se at 2.63 to 2.70 Å from its middle. The host's other largest moves are Zn by 0.54 Å.", "nearest_atoms_Å": ["Sb -0.64 1.51 0.64", "Zn 0.34 -2.10 -0.34", "Se 1.75 -0.80 -1.75", "Se -1.21 -1.05 1.21", "Se 1.75 -3.66 1.07", "Se -1.07 -3.66 -1.75", "Se 1.85 2.09 1.19", "Se -1.19 2.09 -1.86", "Zn -2.66 3.60 -0.38", "Zn 0.38 3.60 2.66", "Zn -2.86 0.86 2.86"]}, "Bader_charges_and_volumes_in_r²SCAN": "Sb +0.97 e and 23.4 Å³; Zn +0.83 e and 13.4 Å³; the perfect host's Se -0.84 e and 30.9 Å³; the perfect host's Zn +0.84 e and 14.6 Å³", "elastic_dipole_eV": {"r²SCAN": [19.3, 19.5, 19.3, 0.6, -0.6, -0.6], "HSE06": [18.4, 18.5, 18.4, 0.8, -0.7, -0.8], "PBEsol": [18.0, 18.0, 18.0, 0.0, -0.2, 0.0], "DD-r²SCAN": [19.5, 19.6, 19.5, 0.9, -0.8, -0.9]}, "relaxation_volume_Å3": {"r²SCAN": 47.6, "HSE06": 47.5, "PBEsol": 44.3, "DD-r²SCAN": 46.9}, "relaxation_volume_with_the_Fermi_level_at_the_conduction_band_Å3": {"r²SCAN": 79.1, "HSE06": 82.2, "PBEsol": 73.6, "DD-r²SCAN": 80.5}}, "saddle": {"charge": 3, "net_spin_μB": 0, "structure_in_r²SCAN": {"point_group_within_0.04_Å": "1", "in_words": "One Sb lies between the sites, with 2 Se at 2.62 to 2.67 Å, 1 Se at 2.83 Å, 4 Zn at 2.94 to 3.13 Å and 1 Se at 3.12 Å. One Zn lies between the sites, with 2 Se at 2.26 to 2.32 Å. A site of Zn, which in the perfect crystal has 4 neighbours at a mean 2.45 Å, is empty, with 1 Se at 2.50 Å, 2 Se at 2.66 to 2.67 Å and 1 Se at 2.83 Å from its middle. The host's other largest moves are Zn by 0.58 Å, Se by 0.38 Å and Zn by 0.35 Å.", "nearest_atoms_Å": ["Zn 1.32 -0.17 -0.66", "Sb -1.24 0.60 0.90", "Se 1.53 -2.06 -1.89", "Se 1.51 1.10 1.27", "Se -1.49 1.02 -1.73", "Se -1.61 -1.96 1.30", "Zn -3.16 -0.54 2.82", "Zn -3.08 2.59 -0.34", "Se -4.33 0.98 1.17", "Zn -0.34 2.78 2.95"]}, "Bader_charges_and_volumes_in_r²SCAN": "Sb +0.95 e and 21.7 Å³; Zn +0.76 e and 16.4 Å³", "elastic_dipole_eV": {"r²SCAN": [19.5, 19.4, 19.8, 0.3, -1.7, -0.6], "HSE06": [18.9, 18.6, 19.0, 0.5, -1.9, -1.0], "DD-r²SCAN": [18.9, 19.3, 19.9, 0.6, -2.0, -0.7]}, "relaxation_volume_Å3": {"r²SCAN": 48.1, "HSE06": 48.4, "DD-r²SCAN": 46.4}, "relaxation_volume_with_the_Fermi_level_at_the_conduction_band_Å3": {"r²SCAN": 79.6, "HSE06": 83.1, "DD-r²SCAN": 80.0}}, "hop": {"largest_moves_between_its_ends": "Zn by (2.5, 0.3, 0.3) Å", "barrier_eV": {"r²SCAN": 0.33, "HSE06": 0.33, "DD-r²SCAN": 0.38}, "migration_dipole_eV": {"r²SCAN": [0.1, 0.0, 0.4, 0.3, -1.7, -0.6], "HSE06": [0.4, 0.1, 0.5, 0.5, -1.9, -1.0], "DD-r²SCAN": [-0.7, -0.3, 0.3, 0.6, -2.0, -0.7]}, "migration_volume_Å3": {"r²SCAN": 0.4, "HSE06": 0.9, "DD-r²SCAN": -0.6}, "slopes_of_the_barrier": {"meV_per_%_of_biaxial_strain": {"(0 0 1)": {"r²SCAN": 4, "HSE06": 1, "DD-r²SCAN": 14}, "(0 1 0)": {"r²SCAN": -6, "HSE06": -8, "DD-r²SCAN": 0}, "(1 0 0)": {"r²SCAN": -3, "HSE06": -1, "DD-r²SCAN": -9}}, "meV_per_%_of_strain_under_uniaxial_stress": {"[1 1 0]": {"r²SCAN": 8, "HSE06": 10, "DD-r²SCAN": 15}, "[1 -1 0]": {"r²SCAN": -4, "HSE06": -10, "DD-r²SCAN": 0}, "[1 0 -1]": {"r²SCAN": -20, "HSE06": -22, "DD-r²SCAN": -20}, "[0 1 1]": {"r²SCAN": -5, "HSE06": -6, "DD-r²SCAN": -10}, "[0 1 -1]": {"r²SCAN": 2, "HSE06": 4, "DD-r²SCAN": 1}, "[1 0 1]": {"r²SCAN": 14, "HSE06": 15, "DD-r²SCAN": 20}}}, "classical_rates_with_an_assumed_prefactor_of_1e13_per_s": {"at_400_°C": {"log10_of_hops_per_s": {"r²SCAN": 10.5, "HSE06": 10.6, "DD-r²SCAN": 10.1}, "factor_at_1_GPa_of_pressure": {"r²SCAN": 0.95, "HSE06": 0.91, "DD-r²SCAN": 1.1}, "range_of_the_methods_in_decades": 0.4}}}, "agreement_of_the_methods": "Each of the defect's volumes and slopes has 3 to 4 methods. Of the 12 that aren't close to zero, they differ on the sign of 1 (the migration volume), and their range is a median 38% of the largest size.", "series_in_r²SCAN": {"hydrostatic_pressure": {"volume_change_%": [-1.5, 0.0, 1.5], "pressure_GPa": [1.01, 0.0, -0.94], "lowest_form": {"mean_distance_from_Sb_to_its_3_nearest_Se_Å": [2.638, 2.644, 2.649]}, "saddle": {"mean_distance_from_Sb_to_its_3_nearest_Se_Å": [2.686, 2.704, 2.716]}, "barrier_eV": [0.328, 0.332, 0.328]}, "biaxial_strain_on_(0 0 1)_unless_another_is_named": {"strain_%": [-2.0, -1.0, 0.0, 1.0, 2.0], "stress_GPa": [-1.73, -0.84, 0.0, 0.78, 1.52], "volume_change_per_unit_strain": 0.83, "lowest_form": {"plane": ["(0 1 0)", "(0 1 0)", null, "(0 0 1)", "(0 0 1)"], "mean_distance_from_Sb_to_its_3_nearest_Se_Å": [2.639, 2.642, 2.644, 2.647, 2.649]}, "saddle": {"plane": ["(0 0 1)", "(0 0 1)", null, "(0 1 0)", "(0 1 0)"], "mean_distance_from_Sb_to_its_3_nearest_Se_Å": [2.68, 2.686, 2.704, 2.711, 2.714]}, "barrier_eV": [0.297, 0.319, 0.332, 0.325, 0.318]}, "uniaxial_stress_along_[1 1 0]_unless_another_is_named": {"strain_%": [-1.0, 0.0, 1.0], "stress_GPa": [-0.83, 0.0, 0.8], "volume_change_per_unit_strain": 0.42, "lowest_form": {"direction": ["[1 0 1]", null, "[1 -1 0]"], "mean_distance_from_Sb_to_its_3_nearest_Se_Å": [2.64, 2.644, 2.642]}, "saddle": {"direction": ["[1 0 1]", null, "[1 0 -1]"], "mean_distance_from_Sb_to_its_3_nearest_Se_Å": [2.688, 2.704, 2.7]}, "barrier_eV": [0.324, 0.332, 0.318]}}, "run_times": ["r²SCAN relaxation and search for lower states of the perfect supercell, in the DFT code (256 atoms): 343 s on 32 vCPUs (Intel Xeon).", "r²SCAN relaxation and search for lower states, in the DFT code (257 atoms): 514 s on 32 vCPUs (Intel Xeon 6975P-C).", "r²SCAN relaxations and searches for lower states under strain of the perfect supercell, in the DFT code, 6 runs (256 atoms): 743 to 1,732 s each on 32 vCPUs (AMD EPYC 9755, Intel Xeon 6975P-C).", "r²SCAN relaxations and searches for lower states under strain, in the DFT code (257 atoms): 4,560 s on 32 vCPUs (AMD EPYC 9755).", "r²SCAN saddle search and search for lower states, in the DFT code (257 atoms): 3,658 s on 32 vCPUs (AMD EPYC 9755).", "r²SCAN saddle searches and searches for lower states under strain, in the DFT code (257 atoms): 6,644 s on 32 vCPUs (Intel Xeon 6975P-C).", "HSE06 relaxation and search for lower states of the perfect supercell, in the DFT code (256 atoms): 89 s on one H100.", "HSE06 relaxation and search for lower states, in the DFT code (257 atoms): 95 s on one H100.", "HSE06 saddle search and search for lower states, in the DFT code (257 atoms): 96 s on one H100.", "PBEsol relaxation and search for lower states of the perfect supercell, in the DFT code (256 atoms): 365 s on 32 vCPUs (AMD EPYC 9755).", "PBEsol relaxation and search for lower states, in the DFT code (257 atoms): 518 s on 32 vCPUs (AMD EPYC 9755).", "PBEsol saddle search and search for lower states, in the DFT code (257 atoms): 1,602 s on 32 vCPUs (AMD EPYC 9755).", "DD-r²SCAN relaxation and search for lower states of the perfect supercell, in the DFT code (256 atoms): 132 s on one H100.", "DD-r²SCAN relaxation and search for lower states, in the DFT code (257 atoms): 137 s on one H100.", "DD-r²SCAN saddle search and search for lower states, in the DFT code (257 atoms): 438 s on one H100."]}